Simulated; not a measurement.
{"formula": "RbLaGe(CN2)4", "space_group": "I-4", "property": "effective masses", "method": {"name": "r²SCAN without spin–orbit coupling or phonons, as the bare bands' conductivity masses, averaged over each edge's carriers at 300 K", "program": "The DFT code and BoltzTraP2 26.3.1", "known_error": "In our tests against HSE06 with spin–orbit coupling, r²SCAN's mean masses were 8% off for the electrons of 12 semiconductors and 13% off for the holes of nine, which were mostly too light."}, "notes": ["A carrier's mass is the harmonic mean over directions.", "The distance to the next band is the least at one k-point, among the states within 0.1 eV of the edge.", "Coordinates of k are in the reciprocal axes of the conventional cell.", "The remaining notes are on the crystal's structure and ground state.", "The gap in r²SCAN is typically 20 to 30% too narrow, by our tests."], "structure": {"cell": {"a": 8.522, "c": 6.993}, "sites": [["Rb", "2a", 0, 0, 0], ["La", "2c", 0, 0.5, 0.25], ["Ge", "2d", 0, 0.5, 0.75], ["C", "8g", 0.1936, 0.2743, 0.6251], ["N", "8g", 0.0947, 0.6326, 0.9198], ["N", "8g", 0.1531, 0.7452, 0.3386]], "relaxed_in": "r²SCAN", "starting_structure": "a calculated one from the Open Quantum Materials Database"}, "values": {"electron_mass_mₑ": 1.3, "electron_masses_by_direction_mₑ": {"in the ab plane": 1.2, "along c": 1.4}, "electron_density_of_states_mass_mₑ": 1.2, "effective_density_of_conduction_states_at_300_K_per_cm3": 3.3e+19, "conduction_bottom_at": "Γ", "distance_to_the_next_conduction_band_eV": 0.46, "hole_mass_mₑ": 1.6, "hole_masses_by_direction_mₑ": {"in the ab plane": 2.1, "along c": 1.1}, "hole_density_of_states_mass_mₑ": 1.6, "effective_density_of_valence_states_at_300_K_per_cm3": 4.9e+19, "valence_top_at": "zone-boundary point k = (1, 0, 0)", "distance_to_the_next_valence_band_eV": 0.22}, "ground_state": {"method": "r²SCAN", "program": "dft", "energy_above_hull_meV_per_atom": 32, "magnetic_order": "none"}, "run_times": {"this_property": ["r²SCAN single point with band energies (15 atoms, 32 k-points, bands at 32 k-points): 17 s on 4 vCPUs (Intel Xeon).", "r²SCAN single point with band energies, 4 runs (15 atoms, 32 k-points): from 11 s (bands at 108 k-points) to 25 s (bands at 320 k-points) on 16 vCPUs (Intel Xeon), summing to 73 s.", "BoltzTraP2, band interpolation and Boltzmann transport (15 atoms, 5 bands, 286 irreducible k-points): 6 s on 4 vCPUs (AMD EPYC).", "Together these used 21 vCPU-minutes."]}}